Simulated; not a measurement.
{"formula": "ScRu2Ge2", "space_group": "I4/mmm", "property": "Bader charges", "method": {"name": "r²SCAN, with Bader's analysis of the density", "program": "our DFT code", "known_error": "In our tests on over 100 crystals, our DFT code's and VASP's mean charges of an element differed by 0.01 e in the median, and by about 0.3 e at most, in perchlorates, where our DFT code's match a calculation with all the electrons."}, "notes": ["A Bader charge is not an oxidation state: in a salt it's usually smaller, and in an alloy it also counts how the atoms share the space.", "Our own script averages the atoms' charges, and gives any maximum of the density on a bond between two like atoms of a non-metal or metalloid to those atoms.", "Electrons between the atoms, as in an electride, count as an atom's unless the density has a maximum there."], "structure": {"cell": {"a": 4.194, "c": 9.568}, "sites": [["Sc", "2a", 0, 0, 0], ["Ru", "4d", 0, 0.5, 0.25], ["Ge", "4e", 0, 0, 0.3718]], "relaxed_in": "r²SCAN", "starting_structure": "a calculated one from the Open Quantum Materials Database"}, "values": {"mean_charges_e": {"Sc": 1.68, "Ru": -0.69, "Ge": -0.15}, "mean_basin_volumes_Å3": {"Sc": 12.2, "Ru": 19.4, "Ge": 16.6}}, "ground_state": {"method": "r²SCAN", "program": "our DFT code", "energy_above_hull_meV_per_atom": 75, "magnetic_order": "none"}, "run_times": {"this_property": ["Our DFT code, r²SCAN single point with Bader charges (5 atoms, 1,152 k-points): 26 s on 4 vCPUs (Intel Xeon)."]}}